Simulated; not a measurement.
{"defect": "Al in place of Hf", "place": "8.8 Å from the electrode's outer plane at interface 2, in the amorphous HfO₂", "stack": "amorphous HfO₂ between TiN(001) electrodes", "series": ["Al in place of the oxide's cation, in a stack of amorphous HfO₂ between TiN(001) electrodes, by its depth", "Impurities in place of the oxide's cation in the middle of the oxide, in a stack of amorphous HfO₂ between TiN(001) electrodes, by the element", "Al in place of the oxide's cation in the middle of the oxide, for amorphous HfO₂ between electrodes, by the electrode"], "model": "The clean cell has 289 atoms and an area of 116 Å², with sides of 10.8 and 10.8 Å. It repeats the electrode and the oxide with no vacuum, so it's a shorted capacitor with two interfaces, whose outer planes of metal are 18.8 Å apart. The electrode is 5 atomic planes of rock-salt TiN(001). It has r²SCAN's lattice. The oxide has its exact formula, with no further oxygen for the electrode. So thin a glass lies partly in layers along the electrodes. The learned potential PET-MAD melted the oxide and cooled it over 19 ps to its bulk's density, with springs that kept the electrode whole and the layers from mixing. r²SCAN took the lowest of 3 such stacks, tried 14 local disturbances on it (none of the last round lowered it by over 0.06 eV), and relaxed its atoms and period. It is one model, and a real interface has many structures. A barrier comes from a straight line through the oxide's inner potentials, extended towards the metal, though in a glass they can bend. ", "method": "Plane-wave PAW DFT, with waves that fade out about a cutoff of 510 eV and end at 561, a shifted 2×2×1 k-mesh and 0.2 eV of Gaussian smearing, extrapolated to none. The meta-GGA r²SCAN and the screened hybrid HSE06 each relaxed all the atoms, and the meta-GGA LAK is a single point on r²SCAN's structures. Each functional's last run had a search for lower electronic states, and a free spin unless a note says otherwise. A hybrid gives the oxide the widest gap of these, and is the least suited to the metal. The learned potential PET-MAD relaxed 12 starts at this site. r²SCAN relaxed 2 of the resulting forms, and then the lowest with its ions moved as for a higher and a lower charge. HSE06 began from r²SCAN's lowest, from any near rival of another charge, and with those moves if a level lay near the Fermi level. Before r²SCAN's lowest form was chosen, another learned potential relaxed 64 distortions of the best so far, and r²SCAN relaxed 1 of the new forms that it gave. The lattice is the clean stack's. Every formation energy includes r²SCAN's step to a 4×4×1 mesh, which is −0.02 eV. The oxide's band edges are its bulk's in the same functional, lined up by the potential at its inner atoms. A glass's lie in the tails of its bands. The cell is neutral, so any charge on the defect comes from the electrodes, whose Fermi level sets it. Every value is for this cell's 8.6 × 10¹³ defects per cm², with no correction to a lone defect. Inside the oxide that density favours smaller charges, lowers a positive defect's levels and raises a negative one's. No value has vibrations or temperature.", "known_errors": "Against 10 measured barriers for electrons, in stacks with stoichiometric interfaces, HSE06 was 1.34 eV off on average (42% of their size), mostly too low. That failed our check, as it did no better between like cases than predicting no change. Against 8 measured barriers for electrons, in stacks with oxidised interfaces, HSE06 was 0.80 eV off on average (25% of their size), mostly too low. That failed our check, as it did no better between like cases than predicting no change. A defect's shift of the barrier had the measured sign in 9 of 9 cases in HSE06, as a median over sites, though 7 of those medians were under 0.1 eV. No formation energy or size of a shift was checked. Where this model's barriers differ from a real gate's, a defect inside the oxide can take another charge there, and its energy differs by about its charge times that. In r²SCAN, doubling the cell's area (at one k-point) lowered the formation energies of charged defects inside the oxide by 0.07 to 0.21 eV in HfO₂ (four cases, averaging 3.5% of their mean size) and by 0.4 to 0.5 eV in SiO₂ (three, 23%). It moved two in amorphous Al₂O₃ by −0.1 and +0.7 eV, the second of which had rebuilt the small cell's glass, and two at an interface by up to 0.06 eV. A harder search, from other random starts, agreed within 0.02 eV in 22 of 23 sampled cases, and lowered one O vacancy in a glass by 1.4 eV (23%). Both used only PET-MAD. Further starts from another learned potential lowered 5 of 50 cases by over 0.1 eV, by a median of 0.4 eV (19%) and up to 4.8, and the method says whether this case had those. No search annealed, so a lower form can still be missed, above all in a glass.", "conventions": "A formation energy exchanges atoms with fcc Al and hcp Hf. A solid element has its r²SCAN structure and no spin, and a hybrid's energy for a metal is a doubtful zero. Edges and peaks count from the Fermi level, and the near atoms' places from the defect, with z rising through the oxide from interface 1 to 2. The barrier runs from the Fermi level to the oxide's conduction edge, and HSE06's is for its own relaxed stack. The bands' shift fades towards a far electrode because the two are shorted. A peak is one in the density of Kohn–Sham states on the oxide's atoms near the defect, between −5 and +2.8 eV, and isn't a charge transition level. An orbital of both spins that lay wholly on those atoms would count as two states. The defect's charge state counts from the clean site, and is inferred from the count of electrons, the spin and the electrode's gain of Bader electrons, where those agree. Other charge states are given if they were found within 0.7 eV in r²SCAN, or 0.35 in HSE06. The electrode's gain is a tenth to four fifths of the charge, since the oxide's polarisation offsets part of it, and its outer layer can take part.", "the_site_in_the_clean_stack_in_r²SCAN": [{"atom": "Hf134", "bonds_angstrom": ["O 2.01", "O 2.05", "O 2.06", "O 2.08", "O 2.11", "O 2.78"], "bader_charge": 2.72}], "formation_energy_eV": {"HSE06": 1.08, "LAK": 0.89, "r²SCAN": 1.04}, "inferred_charge_state": {"HSE06": "−1", "LAK": "−1", "r²SCAN": "−1"}, "agreement_of_the_functionals": {"formation_energy": "the same sign in all, with a spread of 0.19 eV, or 19% of its mean size"}, "relaxed_structure": {"HSE06": {"bonds_angstrom": {"Al290": {"O203": 1.88, "O169": 1.88, "O183": 1.89, "O242": 1.9, "O149": 2.13}}, "largest_move_of_a_host_atom_angstrom": {"within 5 Å": 0.28, "beyond": 0.14}, "near_atoms_angstrom": {"Al290": [0.0, 0.0, 0.0], "O203": [0.41, -0.49, 1.76], "O169": [-1.2, 1.4, -0.37], "O183": [-1.45, -1.19, -0.25], "O242": [1.24, -1.2, -0.8], "O149": [1.6, -0.7], "O159": [-0.53, -0.55, -2.85], "O191": [-0.06, 2.61, 1.75], "Hf138": [-0.34, 2.86, -1.77], "Hf165": [2.47, -2.32, 0.46], "O264": [3.09, -0.56, 1.47], "Hf209": [-3.19, -1.06], "Hf251": [-1.8, -2.15, -2.06], "O271": [-2.92, 0.9, 1.71], "Hf195": [1.25, -1.64, -2.84], "Hf185": [-1.98, 2.71, 1.09], "Hf213": [-0.33, -2.18, 2.94]}}, "r²SCAN": {"bonds_angstrom": {"Al290": {"O203": 1.88, "O169": 1.88, "O183": 1.9, "O242": 1.91, "O149": 2.1}}, "largest_move_of_a_host_atom_angstrom": {"within 5 Å": 0.27, "beyond": 0.13}}}, "electrons": {"HSE06": {"oxide_edges_nearest_the_defect_in_the_clean_stack_eV": {"valence": -4.34}, "those_edges_as_the_layer_of_defects_shifts_them_eV": {"valence": -4.06, "conduction": 1.49}, "peaks_that_it_adds_in_that_gap": "none found", "bader_electrons_gained_by_the_electrode": -0.45, "bader_charges": {"Al290": 2.58, "O203": -1.51, "O169": -1.47, "O183": -1.48, "O242": -1.49, "O149": -1.45}, "their_changes_from_the_clean_stack": {"O203": -0.13, "O169": -0.09, "O183": -0.1, "O242": -0.09, "O149": -0.04}, "spin_on_the_near_atoms_muB": 0.0, "shift_of_the_oxide's_bands_eV_by_distance_from_that_interface": {"4 Å": 0.2, "7 Å": 0.26, "10 Å": 0.24, "13 Å": 0.19, "15 Å": 0.14}}, "LAK": {"oxide_edges_nearest_the_defect_in_the_clean_stack_eV": {"valence": -3.72}, "those_edges_as_the_layer_of_defects_shifts_them_eV": {"valence": -3.47, "conduction": 1.11}, "peaks_that_it_adds_in_that_gap": "none found", "bader_electrons_gained_by_the_electrode": -0.46, "bader_charges": {"Al290": 2.6, "O203": -1.52, "O169": -1.48, "O183": -1.47, "O242": -1.48, "O149": -1.46}, "their_changes_from_the_clean_stack": {"O203": -0.13, "O169": -0.09, "O183": -0.09, "O242": -0.09, "O149": -0.04}, "spin_on_the_near_atoms_muB": 0.0, "shift_of_the_oxide's_bands_eV_by_distance_from_that_interface": {"4 Å": 0.18, "7 Å": 0.24, "10 Å": 0.22, "13 Å": 0.18, "15 Å": 0.13}}, "r²SCAN": {"oxide_edges_nearest_the_defect_in_the_clean_stack_eV": {"valence": -3.56}, "those_edges_as_the_layer_of_defects_shifts_them_eV": {"valence": -3.32, "conduction": 1.12}, "peaks_that_it_adds_in_that_gap": "none found", "bader_electrons_gained_by_the_electrode": -0.43, "bader_charges": {"Al290": 2.59, "O203": -1.5, "O169": -1.46, "O183": -1.46, "O242": -1.47, "O149": -1.44}, "their_changes_from_the_clean_stack": {"O203": -0.14, "O169": -0.1, "O183": -0.1, "O242": -0.1, "O149": -0.05}, "spin_on_the_near_atoms_muB": 0.0, "shift_of_the_oxide's_bands_eV_by_distance_from_that_interface": {"4 Å": 0.17, "7 Å": 0.23, "10 Å": 0.21, "13 Å": 0.17, "15 Å": 0.12}}}, "run_times": ["search of the defect's forms with the learned potential PET-MAD (289 atoms): 240 s on 16 vCPUs (AMD EPYC).", "relaxation with r²SCAN (289 atoms): 139 s on 16 vCPUs (AMD EPYC).", "single point with r²SCAN, 2 runs (289 atoms): 343 to 740 s each on 32 vCPUs (AMD EPYC).", "relaxation with r²SCAN, 5 runs (289 atoms): 648 to 1,460 s each on 32 vCPUs (AMD EPYC, AMD EPYC 9755, Intel Xeon).", "relaxations with a learned potential, and not DFT (289 atoms): 11 s on one shared H100.", "single point with r²SCAN, 2 runs (289 atoms): 24 to 52 s each on one H100.", "single point with HSE06 (289 atoms): 304 s on one H200.", "relaxation with HSE06 (289 atoms): 69 s on one H200.", "single point with HSE06, 2 runs (289 atoms): 296 to 308 s each on one H100.", "relaxation with HSE06 (289 atoms): 61 s on one H100.", "single point with LAK (289 atoms): 721 s on 32 vCPUs (AMD EPYC).", "single point with LAK (289 atoms): 56 s on one H100."]}